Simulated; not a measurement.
{"formula": "Cd2SiO4", "space_group": "Fddd", "property": "relaxed structure and ground state", "method": {"name": "r²SCAN+rVV10", "program": "dft", "in_general": "The crystal is relaxed with density functional theory in a plane-wave PAW code, using r²SCAN+rVV10, with spin. That is r²SCAN, a meta-GGA functional, with the nonlocal rVV10 term for dispersion forces. DFT starts from a learned potential's guess (PET-MAD or PET-OMat) where that lies near the starting structure, and from the starting structure too where the guess goes far. A few collinear magnetic orders are tried wherever a moment survives, and the relaxation keeps the starting symmetry unless such an order lowers it. All this is at 0 K, for perfectly ordered crystals, without zero-point energy, spin–orbit coupling or a Hubbard U."}, "values": {"volume_Å3_per_atom": 12.36, "density_g_per_cm3": 6.08, "formation_energy_eV_per_atom": -2.118, "cohesive_energy_eV_per_atom": 4.81, "band_gap_eV": 2.17, "least_direct_gap_eV": 2.28, "magnetic_order": "none"}, "structure": {"origin_choice": 2, "cell": {"a": 5.988, "b": 9.745, "c": 11.862}, "sites": [["Cd", "16f", 0.125, 0.4418, 0.125], ["Si", "8a", 0.125, 0.125, 0.125], ["O", "32h", 0.0309, 0.2702, 0.4488]], "relaxed_in": "r²SCAN+rVV10", "starting_structure": "a calculated one from the Materials Project", "before_relaxation": {"space_group": "Fddd", "origin_choice": 2, "cell": {"a": 6.018, "b": 9.836, "c": 11.923}, "sites": [["Cd", "16f", 0.125, 0.4408, 0.125], ["Si", "8a", 0.125, 0.125, 0.125], ["O", "32h", 0.0307, 0.2712, 0.4487]]}}, "notes_on_the_results": {"notes": ["Relaxed Cd₂SiO₄: space group Fddd, 14 atoms in the primitive cell, 12.36 Å³ per atom, 6.08 g/cm³", "Neighbours: Cd has 6 O (2 at 2.20, 2 at 2.37 and 2 at 2.43 Å) [distorted CdO₆ trigonal prism]. Si has 4 O at 1.64 Å [SiO₄ tetrahedron, angles 103 to 115°]. O has 1 Si at 1.64 Å and 3 Cd (1 at 2.20, 1 at 2.37 and 1 at 2.43 Å). The shortest Cd–Si distance is 3.09 Å and Cd–Cd 3.26 Å.", "Formation energy: −2.118 eV per atom, from hcp Cd (space group P6_3/mmc), Si (space group Fd-3m) and O₂ molecules.", "Magnetism: no moments survive from a start with parallel spins.", "Band gap (r²SCAN+rVV10): 2.17 eV, indirect, from a point near k = (0, 0, 0.67) to Γ. The least direct gap is 2.28 eV, at Γ. Here k is in the reciprocal axes of the conventional cell."]}, "run_times": {"this_calculation": ["r²SCAN+rVV10 single point, 2 runs (14 atoms): 8 s (63 k-points, spin-polarised) and 9 s (245 k-points) on 4 vCPUs.", "r²SCAN+rVV10 relaxation (14 atoms, 63 k-points, 6 steps): 6 s on 16 vCPUs (AMD EPYC).", "r²SCAN+rVV10 single point with band energies (14 atoms, 63 k-points, bands at 89 k-points): 7 s on 16 vCPUs (Intel Xeon).", "r²SCAN+rVV10 single point with band energies (14 atoms, 63 k-points, bands at 12 k-points): 8 s on 4 vCPUs (Intel Xeon).", "Together these used 5.1 vCPU-minutes."]}}